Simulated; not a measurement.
{"formula": "In2NpBr6", "space_group": "P2_1/c", "property": "band gap", "method": {"name": "HSE06, without phonons or spin–orbit coupling", "program": "dft", "known_error": "We have no test on such magnets, and in our tests on four magnetic dioxides of actinides HSE06 missed the measured gap by 0.3 eV on average."}, "notes": ["The least direct gap is taken within one spin.", "HSE06's band edges were sought on its k-mesh, at points where the ground state's bands lie at or near their edges, and where its own levels pointed to a narrower gap. So a place that symmetry doesn't fix is usually taken from those bands, and is only rough.", "Spin–orbit coupling, which is left out, splits a partly filled f shell, and may change this gap markedly.", "Coordinates of k are in the reciprocal axes of the conventional cell.", "The remaining notes are on the crystal's structure and ground state.", "A partly filled 5f shell has several states in r²SCAN, and a calculation can end in one that is up to 0.1 eV per atom above the lowest, with another gap and another ranking of the magnetic orders.", "The ground state's moments on neptunium are the spins alone, without the orbital moments that spin–orbit coupling brings. The real moments on neptunium, and their order, may be quite different, or they may vanish.", "r²SCAN puts the filled 5f levels of neptunium too high and the empty ones too low, so the real gap may be much wider than r²SCAN's, as it was by 1.5 to 2 eV in our tests of three dioxides.", "r²SCAN+rVV10 can choose the wrong magnetic order, or give one to a crystal that really has none."], "caution": "The crystal's structure or ground state is in some doubt; see the notes after the results.", "values": {"band_gap_eV": 1.95, "gap_type": "indirect", "valence_top_at": "near k = (0, 0.42, 0)", "conduction_bottom_at": "zone-boundary point k = (0.5, 0, 0)", "least_direct_gap_eV": 2.0, "least_direct_gap_at": "Γ", "band_gap_with_spin_orbit_eV": null}, "structure": {"cell": {"a": 7.398, "b": 7.855, "c": 12.716, "beta": 124.17}, "sites": [["In", "4e", 0.2815, 0.0842, 0.7598], ["Np", "2a", 0, 0, 0], ["Br", "4e", 0.1619, 0.0133, 0.2553], ["Br", "4e", 0.2325, 0.7041, 0.044], ["Br", "4e", 0.3503, 0.1904, 0.0417]], "relaxed_in": "r²SCAN+rVV10", "starting_structure": "a calculated one from the Open Quantum Materials Database"}, "ground_state": {"method": "r²SCAN+rVV10", "program": "dft", "energy_above_hull_meV_per_atom": 82, "band_gap_eV": 1.12, "band_gap_with_spin_orbit_eV": 1.12, "magnetic_order": "ferromagnetic", "kind_of_order_is_decided_in_this_method": false}, "notes_on_the_results": {"notes": ["Both edges belong to the majority spin.", "HSE06 with spin–orbit coupling isn't set up here for magnets. The change that the coupling makes in r²SCAN+rVV10 would leave a gap of 1.96 eV, but what it does to this partly filled shell there needn't hold in HSE06.", "The remaining notes are on the crystal's structure and ground state.", "The crystal's relaxation moved far from the starting structure.", "The magnetic order is undecided, since the lowest states are too close to rank with confidence. The spins lie 7.4 Å or more apart and hardly couple, so they would be paramagnetic at all but the lowest temperatures.", "The gap depends on the order: in r²SCAN+rVV10 and on the same k-points, another state, with opposed spins and no net moment, has a gap that is 0.07 eV wider."]}, "run_times": {"this_property": ["HSE06 single point with band energies (18 atoms, 12 k-points, bands at 8 k-points, spin-polarised): 13 min on 16 vCPUs (Intel Xeon).", "HSE06 single point with band energies (18 atoms, 12 k-points, bands at 8 k-points, spin-polarised): 7.6 min on 32 vCPUs (Intel Xeon).", "PBEsol+U single point, 2 runs (18 atoms, 4 k-points, spin-polarised): 26 s to 3.1 min each on 4 vCPUs (Intel Xeon).", "PBEsol+U search for the lowest filling of the orbitals (18 atoms, 4 k-points, spin-polarised, light settings): 2.6 min on 4 vCPUs (Intel Xeon).", "Together these used 8.0 vCPU-hours."]}}